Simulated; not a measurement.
{"material": "amorphous SiO₂/largely crystalline HfO₂ with an oxide layer of 50% B and 50% Bi", "family": "dipole layers between amorphous silica and largely crystalline hafnia", "design": {"dopant": "Bi", "codopant": "B", "share": 50}, "added_cations_1e14_per_cm2": {"B": 3.63, "Bi": 3.63}, "method": "Learned potentials made this structure. NEP89 quenched the two films, and PET-MAD relaxed them, and then, with every mass set to 25 u, melted the middle of the stack at 5000 K, held it at 3200 K for 4.5 ps, cooled it to 1400 K in 9 ps and then to 100 K, and relaxed it. r²SCAN at 500 eV (PAW, Γ point, dipole correction) then relaxed it for up to 12 steps, towards 0.12 eV/Å. Atoms tagged 0 stayed where the potentials put them, and those tagged 2 moved as one body. The undoped stacks' and crystalline oxides' values were calculated beforehand in the DFT code, with the same PAW files. A threshold shift is the vacuum step of a blank, which is the same stack with a layer of HfO₂, less this stack's.", "check_against_measurements": "This method missed its check: for six elements, differences between mean shifts were 0.32 V off, where 0.25 was allowed and predicting no change gives 0.44. That supports a large change's direction, and not its size. The other quantities are unchecked. No measured shift was compared for B. No measured shift was compared for Bi.", "limits": "There is no silicon channel, gate metal or fixed charge, and the layer was put at the interface by hand. The potentials have no explicit long-range electrostatics. PET-MAD's energies favour large dipoles more than r²SCAN's do, so it probably exaggerates differences between layers. The slab's free faces can set its gap. The melt's height is fixed by an assumed volume for each oxide, which the added thickness mostly repeats.", "note": "This is one small glass. Its step scatters from glass to glass by 0.6 to 1.2 V, depending on the layer, so only the mean of many is a prediction. A state's shares are as the DFT code divides it among the atoms, and another division would give other shares.", "zero_of_the_shifts": "The blank only adds HfO₂ to HfO₂, which should shift nothing, yet its vacuum step lies 0.26 ± 0.05 V from that of the stack with no layer, for an unknown cause. So the zero of these shifts is unsure by about that much, and those from the blank were mostly more negative than the measured ones.", "threshold_shift_of_all_cells_V": {"mean": -0.601, "standard_error": 0.066, "cells": 128, "mean_from_the_stack_with_no_layer": -0.336}, "r2SCAN": {"vacuum_step_hafnia_less_silica_eV": -2.536, "slab_gap_eV": 3.602, "highest_filled_state_shares": {"O": 0.78, "Si": 0.01, "Hf": 0.02, "B": 0.01, "Bi": 0.18}, "lowest_empty_state_shares": {"O": 0.39, "Si": 0.0, "Hf": 0.61, "B": 0.0, "Bi": 0.0}, "threshold_shift_V": 0.856, "largest_force_left_eV_per_angstrom": 0.165, "dopants": {"B": {"effective_coordination_number": 2.72, "oxygen_bond_angstrom": 1.34, "share_of_its_oxygens_on_Si": 0.1, "share_of_its_oxygens_on_Hf": 0.6}, "Bi": {"effective_coordination_number": 3.4, "oxygen_bond_angstrom": 2.169, "share_of_its_oxygens_on_Si": 0.42, "share_of_its_oxygens_on_Hf": 0.33}}, "Si_O_Si_bridges": 45, "oxygens_on_one_Si": 6, "O_O_bonds": 0}, "structure_from_the_learned_potentials": {"cell_angstrom": [10.5, 10.5, 29.0], "elements": "O O Si O O Si O Si Si O O O Si O O O O O O O O O O Si O O O O O Si Si O Si Si O O O O Si O O O O Si Si O Si Si Si O O Si Si O Si O O O Si O O O Si O Si O O Si O O O Si O O Hf O O O Hf O Hf O O O O O O Hf O O Hf O O O O O Hf O Hf O Hf O Hf O Hf Hf O Hf Hf Hf O Hf O O Hf O O Hf O Hf O Hf O O O O O O O O Hf Hf O Hf O O O O Hf O Hf O O O B O Bi O O B Bi B B O O O O Bi O O O O Bi O", "tags": "10111001000001111011110001100110010111100010001010000010110100100001101012122121121112211211112112221122221222212121212211221221111211122221121211111111111111111111", "positions_angstrom": [[6.468, 7.034, 10.896], [4.267, 9.809, 8.67], [2.206, 2.749, 10.469], [9.679, 1.924, 13.436], [0.841, 2.63, 11.346], [1.011, 0.326, 6.623], [6.202, 9.382, 6.75], [7.074, 10.493, 11.979], [4.406, 6.244, 7.092], [1.91, 1.123, 5.522], [3.037, 5.492, 7.483], [6.726, 3.792, 5.062], [10.164, 8.204, 6.51], [1.175, 6.55, 9.806], [7.667, 10.494, 13.506], [0.435, 10.227, 12.143], [8.806, 3.391, 11.354], [7.624, 4.59, 7.48], [2.152, 9.389, 10.254], [8.998, 0.811, 16.349], [3.424, 3.179, 11.471], [2.735, 1.346, 9.84], [8.337, 10.475, 7.741], [10.288, 6.881, 9.052], [7.386, 8.302, 8.789], [1.975, 3.828, 9.255], [7.838, 9.273, 11.193], [5.408, 3.419, 7.344], [9.9, 5.67, 8.046], [1.739, 9.378, 11.82], [4.504, 9.428, 13.072], [10.489, 1.35, 7.329], [3.357, 1.663, 6.048], [2.156, 6.695, 11.079], [8.288, 2.269, 6.409], [2.249, 5.377, 12.005], [3.704, 7.027, 10.622], [4.898, 5.297, 12.17], [7.707, 7.92, 10.311], [9.252, 4.658, 5.558], [2.946, 2.609, 7.33], [0.332, 9.541, 5.897], [5.481, 10.223, 12.048], [2.288, 4.052, 7.658], [7.985, 3.82, 6.09], [8.599, 2.178, 9.044], [7.781, 2.671, 10.346], [4.647, 9.438, 7.129], [2.803, 10.378, 9.177], [0.233, 6.815, 5.876], [1.908, 10.267, 7.848], [6.268, 4.406, 8.334], [8.918, 1.454, 7.647], [4.84, 5.424, 5.726], [3.521, 4.466, 12.442], [10.433, 8.205, 8.125], [1.513, 7.79, 12.095], [6.623, 3.711, 9.766], [7.622, 9.087, 7.404], [9.124, 7.109, 10.196], [4.16, 0.255, 6.276], [5.475, 5.844, 8.3], [10.089, 3.054, 12.322], [4.175, 7.852, 6.882], [10.364, 5.351, 6.514], [8.543, 8.26, 6.351], [1.026, 4.237, 6.657], [5.02, 6.813, 11.593], [2.992, 9.855, 12.72], [4.233, 2.712, 5.132], [7.2, 1.377, 11.132], [5.255, 3.833, 5.748], [0.247, 7.762, 20.31], [6.707, 0.759, 23.877], [6.986, 2.597, 19.761], [6.71, 4.259, 23.887], [1.456, 0.757, 23.878], [5.514, 0.793, 20.29], [2.752, 9.5, 23.509], [6.449, 7.008, 15.976], [6.923, 5.94, 19.756], [9.478, 2.507, 22.118], [6.077, 7.751, 20.204], [2.283, 5.39, 15.642], [5.608, 2.485, 18.292], [9.149, 7.759, 23.93], [6.756, 6.006, 21.926], [4.453, 4.18, 18.204], [5.561, 4.333, 20.167], [6.752, 9.509, 21.92], [1.546, 6.173, 19.87], [9.733, 4.408, 16.425], [2.454, 7.893, 19.02], [8.54, 6.301, 18.611], [6.756, 2.515, 21.924], [2.98, 5.438, 18.693], [9.613, 4.345, 18.404], [1.504, 6.003, 21.926], [2.754, 2.503, 23.511], [6.708, 7.76, 23.879], [6.779, 9.618, 19.675], [5.605, 9.906, 18.091], [8.004, 9.506, 23.504], [4.224, 9.502, 22.118], [0.09, 0.757, 22.404], [8.005, 2.505, 23.508], [2.769, 0.481, 19.752], [8.004, 6.006, 23.511], [2.753, 6.001, 23.513], [0.089, 7.756, 22.405], [3.898, 7.753, 23.936], [4.337, 0.908, 18.52], [3.902, 4.251, 23.938], [8.185, 2.8, 17.969], [5.338, 7.753, 22.408], [8.726, 7.599, 16.066], [4.227, 6.003, 22.125], [9.432, 0.736, 18.311], [1.456, 7.753, 23.881], [0.093, 4.256, 22.408], [0.496, 6.068, 18.162], [1.454, 9.456, 19.786], [9.149, 0.753, 23.929], [9.476, 9.507, 22.112], [0.296, 9.708, 18.178], [3.897, 0.748, 23.931], [1.507, 2.513, 21.924], [5.803, 5.832, 17.971], [8.175, 4.236, 20.011], [0.252, 0.721, 20.295], [2.379, 6.828, 17.072], [5.343, 4.255, 22.412], [3.126, 2.738, 18.743], [1.52, 2.31, 19.811], [0.182, 2.43, 18.355], [4.229, 2.506, 22.124], [1.502, 9.504, 21.922], [9.152, 4.254, 23.932], [5.338, 0.753, 22.406], [8.355, 9.2, 18.5], [9.76, 7.832, 17.736], [1.46, 4.256, 23.886], [0.898, 7.891, 16.433], [9.477, 6.006, 22.122], [2.329, 0.534, 15.947], [1.49, 0.742, 15.051], [10.243, 5.684, 14.757], [0.588, 4.272, 20.168], [8.028, 0.866, 19.781], [3.304, 4.529, 15.285], [7.965, 2.603, 15.754], [7.746, 6.738, 15.585], [5.501, 6.712, 16.891], [3.141, 0.393, 16.908], [4.823, 7.843, 12.834], [8.049, 5.777, 14.711], [4.283, 7.247, 16.752], [10.013, 10.467, 14.016], [6.222, 1.444, 15.873], [4.182, 4.141, 16.257], [4.73, 9.794, 14.614], [10.381, 4.367, 13.184], [6.538, 9.938, 15.622], [3.448, 4.069, 14.004]]}, "structure_after_r2SCAN": {"cell_angstrom": [10.5, 10.5, 29.0], "elements": "O O Si O O Si O Si Si O O O Si O O O O O O O O O O Si O O O O O Si Si O Si Si O O O O Si O O O O Si Si O Si Si Si O O Si Si O Si O O O Si O O O Si O Si O O Si O O O Si O O Hf O O O Hf O Hf O O O O O O Hf O O Hf O O O O O Hf O Hf O Hf O Hf O Hf Hf O Hf Hf Hf O Hf O O Hf O O Hf O Hf O Hf O O O O O O O O Hf Hf O Hf O O O O Hf O Hf O O O B O Bi O O B Bi B B O O O O Bi O O O O Bi O", "tags": "10111001000001111011110001100110010111100010001010000010110100100001101012122121121112211211112112221122221222212121212211221221111211122221121211111111111111111111", "positions_angstrom": [[6.516, 7.135, 10.945], [4.267, 9.809, 8.67], [2.236, 2.76, 10.447], [9.634, 2.121, 13.329], [0.865, 2.679, 11.315], [1.011, 0.326, 6.623], [6.202, 9.382, 6.75], [7.214, 10.524, 11.888], [4.406, 6.244, 7.092], [1.91, 1.123, 5.522], [3.037, 5.492, 7.483], [6.726, 3.792, 5.062], [10.164, 8.204, 6.51], [1.202, 6.59, 9.782], [7.861, 10.506, 13.387], [0.514, 10.294, 12.119], [8.844, 3.554, 11.242], [7.624, 4.59, 7.48], [2.165, 9.38, 10.229], [9.304, 1.406, 16.001], [3.459, 3.201, 11.441], [2.741, 1.345, 9.842], [8.337, 10.475, 7.741], [10.288, 6.881, 9.052], [7.386, 8.302, 8.789], [1.991, 3.842, 9.252], [7.998, 9.35, 11.082], [5.408, 3.419, 7.344], [9.9, 5.67, 8.046], [1.805, 9.428, 11.8], [4.615, 9.522, 13.0], [10.489, 1.35, 7.329], [3.357, 1.663, 6.048], [2.212, 6.77, 11.019], [8.288, 2.269, 6.409], [2.301, 5.429, 11.918], [3.762, 7.118, 10.606], [4.943, 5.358, 12.115], [7.762, 7.955, 10.301], [9.252, 4.658, 5.558], [2.946, 2.609, 7.33], [0.332, 9.541, 5.897], [5.632, 10.184, 11.926], [2.288, 4.052, 7.658], [7.985, 3.82, 6.09], [8.599, 2.178, 9.044], [7.806, 2.739, 10.318], [4.647, 9.438, 7.129], [2.81, 10.383, 9.163], [0.233, 6.815, 5.876], [1.908, 10.267, 7.848], [6.268, 4.406, 8.334], [8.918, 1.454, 7.647], [4.84, 5.424, 5.726], [3.571, 4.517, 12.362], [10.433, 8.205, 8.125], [1.573, 7.833, 12.092], [6.608, 3.729, 9.769], [7.622, 9.087, 7.404], [9.144, 7.091, 10.206], [4.16, 0.255, 6.276], [5.475, 5.844, 8.3], [10.118, 3.222, 12.206], [4.175, 7.852, 6.882], [10.364, 5.351, 6.514], [8.543, 8.26, 6.351], [1.026, 4.237, 6.657], [5.06, 6.9, 11.601], [3.092, 9.916, 12.643], [4.233, 2.712, 5.132], [7.279, 1.467, 11.159], [5.255, 3.833, 5.748], [0.66, 8.513, 19.872], [7.145, 1.517, 23.431], [7.389, 3.315, 19.309], [7.148, 5.017, 23.441], [1.893, 1.515, 23.431], [5.901, 1.582, 19.844], [3.189, 10.258, 23.062], [6.827, 7.52, 15.404], [7.356, 6.693, 19.318], [9.915, 3.265, 21.672], [6.465, 8.489, 19.787], [2.623, 5.987, 15.319], [6.038, 3.244, 17.81], [9.586, 8.517, 23.483], [7.193, 6.764, 21.479], [4.879, 4.963, 17.846], [5.983, 5.085, 19.747], [7.19, 10.267, 21.474], [1.924, 6.913, 19.401], [9.964, 5.177, 16.003], [2.808, 8.648, 18.507], [8.981, 7.061, 18.228], [7.194, 3.274, 21.477], [3.4, 6.219, 18.279], [9.995, 5.039, 17.943], [1.941, 6.761, 21.479], [3.192, 3.261, 23.065], [7.145, 8.518, 23.432], [7.146, 10.353, 19.247], [5.892, 10.618, 17.718], [8.441, 10.264, 23.057], [4.661, 10.26, 21.672], [0.527, 1.515, 21.957], [8.442, 3.263, 23.061], [3.135, 1.22, 19.226], [8.442, 6.764, 23.064], [3.19, 6.759, 23.066], [0.527, 8.514, 21.958], [4.335, 8.511, 23.489], [4.722, 1.705, 18.053], [4.34, 5.009, 23.491], [8.64, 3.403, 17.598], [5.776, 8.511, 21.961], [9.05, 8.288, 15.645], [4.664, 6.762, 21.678], [9.8, 1.487, 17.936], [1.893, 8.511, 23.434], [0.53, 5.014, 21.962], [0.9, 6.79, 17.692], [1.832, 10.195, 19.308], [9.586, 1.512, 23.482], [9.913, 10.265, 21.666], [0.661, 10.433, 17.726], [4.334, 1.506, 23.484], [1.944, 3.271, 21.478], [6.289, 6.535, 17.524], [8.566, 4.973, 19.544], [0.644, 1.471, 19.849], [2.764, 7.555, 16.594], [5.781, 5.014, 21.965], [3.593, 3.544, 18.477], [1.917, 3.062, 19.366], [0.638, 3.168, 17.873], [4.666, 3.264, 21.678], [1.94, 10.262, 21.475], [9.589, 5.012, 23.485], [5.775, 1.512, 21.959], [8.712, 9.915, 18.09], [10.133, 8.547, 17.275], [1.897, 5.014, 23.44], [1.264, 8.608, 15.943], [9.914, 6.764, 21.675], [2.639, 1.324, 15.484], [1.705, 1.297, 14.661], [10.627, 6.195, 14.227], [0.982, 5.017, 19.732], [8.412, 1.569, 19.416], [3.559, 5.012, 15.046], [8.276, 3.12, 15.244], [8.153, 7.42, 15.027], [5.93, 7.323, 16.393], [3.528, 1.428, 16.388], [4.829, 7.902, 12.866], [8.52, 6.598, 14.043], [4.707, 7.86, 16.311], [10.229, 10.71, 14.022], [6.55, 1.975, 15.322], [4.587, 4.83, 15.914], [4.894, 10.093, 14.469], [10.418, 4.523, 13.07], [6.744, 10.411, 15.379], [3.457, 4.197, 13.94]]}, "run_times": ["melt and quench of 2 cells with the learned potential PET-MAD, 64 runs (164 atoms): 2,165 to 8,249 s each on 4 vCPUs (AMD EPYC, Intel Xeon).", "r²SCAN relaxation, 128 runs (164 atoms): 113 to 926 s each on 16 vCPUs (AMD EPYC, Intel Xeon).", "HSE06 single point, 4 runs (164 atoms): 850 to 1,168 s each on 16 vCPUs (Intel Xeon)."]}